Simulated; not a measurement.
{"formula": "ScOI", "space_group": "C2/m", "property": "band gap", "method": {"name": "HSE06, without phonons or spin–orbit coupling, but for the values that name the coupling", "program": "dft", "known_error": "In our tests on 150 semiconductors to which it gave 1 to 4 eV, HSE06 missed the measured gap by 0.3 eV on average, and was up to about 1 eV too narrow in ionic ones."}, "notes": ["HSE06's band edges were sought on its k-mesh, at points where the ground state's bands lie at or near their edges, and where its own levels pointed to a narrower gap. So a place that symmetry doesn't fix is usually taken from those bands, and is only rough.", "The change that spin–orbit coupling makes to the gap is from HSE06 made self-consistent with it.", "In our tests on 16 gaps under 4 eV, HSE06 with the coupling was 0.2 eV narrower than measured on average, and it can be 1 eV narrower in an ionic crystal.", "Coordinates of k are in the reciprocal axes of the conventional cell."], "caution": "The crystal's structure or ground state is in some doubt; see the notes after the results.", "structure": {"cell": {"a": 19.325, "b": 3.853, "c": 7.195, "beta": 93.51}, "sites": [["Sc", "4i", 0.1998, 0, 0.1174], ["Sc", "4i", 0.2012, 0, 0.616], ["O", "4i", 0.2553, 0, 0.372], ["O", "4i", 0.2555, 0, 0.8799], ["I", "4i", 0.0834, 0, 0.8436], ["I", "4i", 0.3978, 0, 0.6489]], "relaxed_in": "r²SCAN+rVV10", "starting_structure": "a calculated one from the Materials Project"}, "values": {"band_gap_eV": 3.09, "gap_type": "indirect", "valence_top_at": "near k = (0.89, 0, −0.09)", "conduction_bottom_at": "near k = (0.04, 0.5, 0.48)", "least_direct_gap_eV": 3.32, "least_direct_gap_at": "Γ", "band_gap_with_spin_orbit_eV": 2.92, "least_direct_gap_with_spin_orbit_eV": 3.15}, "ground_state": {"method": "r²SCAN+rVV10", "program": "dft", "energy_above_hull_meV_per_atom": 0, "band_gap_eV": 2.31, "band_gap_with_spin_orbit_eV": 2.17, "magnetic_order": "none"}, "notes_on_the_results": {"notes": ["The remaining notes are on the crystal's structure and ground state.", "Learned potentials relaxed some other structures of this formula and put them higher, and DFT didn't calculate them, so one may still be lower."]}, "run_times": {"this_property": ["HSE06 single point with band energies, 2 runs (12 atoms): 18 s (25 k-points, bands at 3 k-points) and 36 s (36 k-points, bands at 5 k-points) on 16 vCPUs (AMD EPYC).", "HSE06+SOC single point with band energies (12 atoms, 25 k-points, bands at 3 k-points): 98 s on 32 vCPUs (AMD EPYC).", "Together these used 67 vCPU-minutes."]}}